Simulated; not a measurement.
{"what": "the F 1s, Hf 4f, Ti 2p and O 1s XPS lines at a defect", "defect": "F in place of O", "place": "2.7 Å from the electrode's outer plane at interface 1", "stack": "monoclinic HfO₂(001) between Ti₃AlC(001) electrodes", "series": ["XPS lines: Impurities in place of O at interface 1, in a stack of monoclinic HfO₂(001) between Ti₃AlC(001) electrodes, by the element", "XPS lines: F in place of O at the interface, for monoclinic HfO₂ between electrodes, by the electrode"], "model": "The clean cell has 276 atoms and an area of 132 Å², with sides of 11.5 and 11.6 Å. It repeats the electrode and the oxide with no vacuum, so it's a shorted capacitor with two interfaces, whose outer planes of metal are 18.8 Å apart. The electrode is 5 atomic planes of cubic antiperovskite Ti₃AlC(001), ending in its planes of Ti and Al, as a stand-in for TiAlC. It's strained by −1.7% and −3.0% in the plane, to fit the oxide, which has r²SCAN's lattice. The oxide has its exact formula, with no further oxygen for the electrode. From interface 1 to 2, its planes of 10 cations have 10, 20, 20, 20, 20, 20 and 10 O atoms before, between and after them. The learned potential PET-MAD annealed its faces from 2200 K, with springs that kept the electrode whole and the layers from mixing. r²SCAN took the lowest of 2 such stacks, tried 14 local disturbances on it (none of the last round lowered it by over 0.06 eV), and relaxed its atoms and period. It is one model, and a real interface has many structures.", "method": "XPS binding energies by ΔSCF in VASP 6.6.1, with plane waves to 420 eV and PAW potentials, in the meta-GGA r²SCAN, the meta-GGA LAK and the GGA PBEsol, each self-consistent. A binding energy is the total energy with one core electron taken from one atom, less the ground state's, with the atoms held. The valence electrons relax about the hole. The hole is spherical and has no spin, and the other core electrons are frozen, so there are no multiplets, spin–orbit splittings, satellites or widths. The structures were relaxed beforehand in our DFT code's r²SCAN. The runs have the one k-point (¼, ¼, 0), 0.2 eV of Gaussian smearing and no spin. The electron goes to the Fermi level, so the cell stays neutral. The hole's periodic images are removed by this study's own model of a Gaussian charge between grounded plates, with the oxide's calculated optical permittivity. The metal's electrons screen the hole, partly on its own atom, whose gain is counted in the bands within about 1 eV of the Fermi level. Holes are made only in the metal and within about 5.5 Å of it, since in so small a cell a further one and its images can pull the oxide's conduction band down to the Fermi level. The defect has the lowest form that a search found near its site, from starts that were built by rule or proposed by learned potentials. It's named as it was built, and its bonds show what it became. Only a few of the added and near atoms have a hole. Most near ones were picked for a bond to an added atom or for the largest change of their potential in our DFT code, so they aren't typical. The Fermi level sets its charge. Its own images are removed by that model too, with the static permittivity and a charge that is fitted to the far atoms' levels. The PAW files are Al_GW, C, F, Hf_sv_GW, O and Ti_sv. Where mixing didn't settle, a run went on by direct minimisation, and any error from FEXCP is that first try's.", "known_errors": "Against measurements, this study's HSE06 values (r²SCAN's at metals) were off on average by 0.32 eV (28.4%) in 55 shifts of atoms at interfaces or defects (with the right sign in 50 of the 51 of 0.3 eV or more), 0.33 eV (12.1%) in 16 shifts between layers (with the right sign in 16 of the 16 of 0.3 eV or more) and 0.42 eV (42% of a typical shift of 1 eV) in 38 lines counted from another element's or from a metal's Fermi level. Our marks are 25% with nine right signs in ten for each of the first two groups, and 0.5 eV for the third. By those, the first misses. Without GeO₂'s values, whose miss led us to change Ge's PAW file, the first group was 0.29 eV (26.6%) off, and the first misses. 49 more measured values have no calculated one. A measured peak's assignment to a bonding is itself often inferred, and some were measured on another shell, as Ga's and Ge's 3d. Of the shifts in the first two groups, O's 12 were 0.50 eV (32.1%) off. As a test of the frozen core, HSE06's shifts between gas molecules were set against all-electron ΔSCF in PySCF: F 1s was, on average over 9 shifts, 0.05 eV (3%) off, mostly too large; Hf 4f was, on average over 3 shifts, 0.29 eV (21%) too large; Ti 2p was, in one shift, 0.29 eV (7%) too large; O 1s was, on average over 15 shifts, 0.02 eV (1%) off. The oxide's binding energies include this model's interface dipole, and are probably too high: against 18 measurements, such stacks' barriers for electrons in our DFT code's HSE06 were 0.8 eV off on average (25%) with oxidised interfaces and 1.3 eV (42%) with stoichiometric ones, mostly too low. In r²SCAN, in two stacks on Ru, a 4 × 4 mesh of k-points lowered the metal's line by 0.12 to 0.13 eV, which can be most of a metal atom's shift, and six of the oxide's by up to 0.06 eV (6% of a shift of 1 eV). In four stacks, twice the area moved eight of the oxide's lines by −0.07 to +0.12 eV. It raised most those whose hole draws part of an electron into the oxide, as happens where the barrier is low. ", "notes": ["With the defect, F277 lies 1.6 Å from the site of O105, on which it was put.", "No value is given where the hole and its periodic images pull an empty level of the oxide down to the Fermi level, and so draw electrons from the metal, which sudden photoemission need not do. That is so in r²SCAN, LAK and PBEsol for Hf137 in the clean stack and Hf140 in the clean stack.", "A hole within 3.5 Å of the metal can take much of an electron from it. Its value is then that of this well-screened state, which lies up to about 1 eV under the poorly screened one, may hold only part of the line's intensity, and doesn't count in a mean line. That is so in r²SCAN, LAK and PBEsol for Hf258 in the clean stack, Hf109 in the clean stack and Hf109 with the defect.", "With spin, our DFT code's r²SCAN gives some of the clean stack's atoms moments of up to 0.7 μB, which these runs lack."], "conventions": "A shift is positive where the binding energy is higher, and counts from a layer's mean line in the clean stack: Hf 4f and O 1s from that of the monoclinic HfO₂(001) and Ti 2p from that of the electrode. A mean line is that of the layer's regular inner atoms, with their mean initial state and the mean screening of up to three of them. In the oxide they are those 3 to 5.5 Å from the metal, which screens them more than it would a thick film, and so unevenly that this zero is uncertain by a few tenths of an eV. A shift's initial-state part is that of the core's Kohn–Sham level in the ground state, and its final-state part is the rest, which comes from how the hole is screened. Each binding energy is calculated as a difference from the same line in a gas, and put on an absolute scale by the measured F 1s at 694.23 eV in HF (as given in Huang, J. Chem. Theory Comput., 20, 7990, 2024), Ti 2p₃/₂ at 465.4 eV in TiCl₄ (as given in Kahk, Faraday Discuss., 236, 364, 2022) and O 1s at 539.9 eV in H₂O (as given in Huang, J. Chem. Theory Comput., 20, 7990, 2024). A shift uses no measured value. Bader charges are our DFT code's, in r²SCAN, without the hole. Atoms keep their numbers in the clean stack. A depth counts from the plane that divides two layers, which an interface's own atoms can lie on either side of. Added atoms follow the last. A change is an atom's binding energy with the defect, less its own in the clean stack. Places in Å count from the defect's centre, with z across the layers.", "mean_lines_of_the_clean_stack": [{"line": "Ti 2p", "layer": "electrode", "inner_atoms": 10, "of_which_a_hole_counts_in_the_mean": 1, "shift_eV": "the zero", "Ti 2p₃/₂ binding energy from the Fermi level, eV": {"r²SCAN": 454.18, "LAK": 454.11, "PBEsol": 454.59}, "standard_deviation_of_their_initial_state_shifts_in_PBEsol_eV": 0.14}, {"line": "Hf 4f", "layer": "monoclinic HfO₂(001)", "inner_atoms": 15, "of_which_a_hole_counts_in_the_mean": 0, "shift_eV": "the zero", "standard_deviation_of_their_initial_state_shifts_in_PBEsol_eV": 0.2}, {"line": "O 1s", "layer": "monoclinic HfO₂(001)", "inner_atoms": 40, "of_which_a_hole_counts_in_the_mean": 3, "shift_eV": "the zero", "O 1s binding energy from the Fermi level, eV": {"r²SCAN": 531.75, "LAK": 531.73, "PBEsol": 531.76}, "standard_deviation_of_their_initial_state_shifts_in_PBEsol_eV": 0.21, "part of the line that is screening by the other layers, in the continuum model, eV": -0.27}], "the_same_atoms_in_the_clean_stack": [{"atom": "Hf109", "place": "2.6 Å into the monoclinic HfO₂(001) from the electrode's outer plane at interface 1", "bonds_angstrom": {"O103": 2.001, "O118": 2.049, "O105": 2.089, "O124": 2.188, "O129": 2.361, "Al94": 2.965}, "bader_charge": 2.29, "Hf 4f binding energy from the Fermi level, less that of gaseous HfF₄ from the vacuum, eV": {"r²SCAN": -8.84, "LAK": -8.7, "PBEsol": -8.74}, "its_gain_of_electrons_with_the_hole_in_r²SCAN": 0.68}, {"atom": "Ti95", "place": "in the electrode's outer plane at interface 1", "bonds_angstrom": {"O105": 1.96, "C80": 2.14, "Al93": 2.648, "Al94": 2.735, "Al87": 2.911, "Al96": 3.109}, "bader_charge": 1.27, "Ti 2p shift, eV": {"r²SCAN": 0.45, "LAK": 0.49, "PBEsol": 0.4}, "parts_of_PBEsol's_shift_eV": {"initial_state": 0.5, "final_state": -0.1}, "Ti 2p₃/₂ binding energy from the Fermi level, eV": {"r²SCAN": 454.63, "LAK": 454.61, "PBEsol": 454.98}}, {"atom": "O135", "place": "4.6 Å into the monoclinic HfO₂(001) from the electrode's outer plane at interface 1", "bonds_angstrom": {"Hf144": 2.07, "Hf115": 2.13, "Hf141": 2.159}, "bond_angles_degrees": [102, 108, 135], "bader_charge": -1.38, "O 1s shift, eV": {"r²SCAN": -0.05, "LAK": -0.04, "PBEsol": -0.09}, "parts_of_PBEsol's_shift_eV": {"initial_state": 0.0, "final_state": -0.09}, "O 1s binding energy from the Fermi level, eV": {"r²SCAN": 531.69, "LAK": 531.69, "PBEsol": 531.67}, "its_gain_of_electrons_with_the_hole_in_r²SCAN": 0.0}], "with_the_defect": [{"place": "2.7 Å into the monoclinic HfO₂(001) from the electrode's outer plane at interface 1", "new_bonds_angstrom": {"Hf111–F277": 2.08, "Hf115–F277": 2.07}, "atoms_with_a_hole": [{"atom": "F277", "which": "added", "place": "2.7 Å into the monoclinic HfO₂(001) from the electrode's outer plane at interface 1", "bonds_angstrom": {"Hf115": 2.075, "Hf111": 2.077}, "bond_angles_degrees": [142], "bader_charge": -0.84, "F 1s binding energy from the Fermi level, eV": {"r²SCAN": 686.06, "LAK": 686.1, "PBEsol": 685.99}, "its_gain_of_electrons_with_the_hole_in_r²SCAN": -0.01}, {"atom": "Hf109", "which": "3.4 Å from the defect's centre", "place": "2.6 Å into the monoclinic HfO₂(001) from the electrode's outer plane at interface 1", "bonds_angstrom": {"O103": 1.976, "O118": 2.053, "O124": 2.07, "O129": 2.471, "Al94": 2.97, "Ti95": 3.193}, "bader_charge": 1.84, "Hf 4f binding energy from the Fermi level, less that of gaseous HfF₄ from the vacuum, eV": {"r²SCAN": -9.21, "LAK": -9.08, "PBEsol": -9.04}, "its_gain_of_electrons_with_the_hole_in_r²SCAN": 0.71, "change_eV": {"r²SCAN": -0.37, "LAK": -0.38, "PBEsol": -0.29}, "parts_of_PBEsol's_change_eV": {"initial_state": -0.22, "final_state": -0.07}}, {"atom": "Ti95", "which": "2.9 Å from the defect's centre", "place": "in the electrode's outer plane at interface 1", "bonds_angstrom": {"C80": 2.134, "Al93": 2.683, "Al94": 2.691, "Al96": 2.852, "Al87": 2.999, "Hf109": 3.193}, "bader_charge": 0.95, "Ti 2p shift, eV": {"r²SCAN": 0.16, "LAK": 0.2, "PBEsol": 0.13}, "parts_of_PBEsol's_shift_eV": {"initial_state": 0.27, "final_state": -0.14}, "Ti 2p₃/₂ binding energy from the Fermi level, eV": {"r²SCAN": 454.34, "LAK": 454.31, "PBEsol": 454.71}, "change_eV": {"r²SCAN": -0.29, "LAK": -0.29, "PBEsol": -0.27}, "parts_of_PBEsol's_change_eV": {"initial_state": -0.23, "final_state": -0.04}}, {"atom": "O135", "which": "2.5 Å from the defect's centre", "place": "4.9 Å into the monoclinic HfO₂(001) from the electrode's outer plane at interface 1", "bonds_angstrom": {"Hf144": 2.006, "Hf141": 2.05, "Hf115": 2.22}, "bond_angles_degrees": [105, 109, 146], "bader_charge": -1.33, "O 1s shift, eV": {"r²SCAN": -0.4, "LAK": -0.4, "PBEsol": -0.38}, "parts_of_PBEsol's_shift_eV": {"initial_state": -0.44, "final_state": 0.06}, "O 1s binding energy from the Fermi level, eV": {"r²SCAN": 531.34, "LAK": 531.33, "PBEsol": 531.38}, "its_gain_of_electrons_with_the_hole_in_r²SCAN": 0.0, "change_eV": {"r²SCAN": -0.35, "LAK": -0.36, "PBEsol": -0.29}, "parts_of_PBEsol's_change_eV": {"initial_state": -0.44, "final_state": 0.15}}], "near_atoms_angstrom": {"F277": [0.0, 0.0, 0.0], "Hf115": [0.08, -2.05, 0.32], "Hf111": [-1.27, 1.64, 0.13], "O135": [-0.3, -1.05, 2.27], "O120": [0.41, 2.45, 0.73], "O121": [-1.94, -2.06, 0.61], "Ti95": [1.32, -0.48, -2.55], "O124": [1.97, -1.75, 1.27], "O126": [-2.66, 0.65, 1.31], "O129": [2.63, 0.8, 1.53], "Al87": [-1.68, -0.45, -2.62], "Hf144": [1.4, -0.22, 2.94], "Hf109": [3.3, -0.94, -0.09], "Hf114": [2.37, 2.75, 0.31], "Hf141": [-2.33, -1.23, 2.56], "O150": [0.43, 1.56, 3.3], "Al93": [1.09, 2.18, -2.87]}, "PBEsol's initial-state changes of the near atoms' lines, with no hole, eV": {"Hf115 4f": 0.09, "Hf111 4f": -0.22, "O135 1s": -0.44, "O120 1s": -0.19, "O121 1s": -0.04, "Ti95 2p": -0.23, "O124 1s": 0.18, "O126 1s": 0.02, "O129 1s": -0.06, "Al87 2p": 0.01, "Hf144 4f": -0.13, "Hf109 4f": -0.22, "Hf114 4f": 0.0, "Hf141 4f": -0.16, "O150 1s": 0.05, "Al93 2p": 0.0}}], "agreement_of_the_functionals_on_the_changes": {"margin": 0.1, "all methods": {"on_each_atom's_sign": {"agree": 3, "disagree": 0}, "on_each_pair's_order": {"agree": 0, "disagree": 0, "too_close_to_tell": 3}}, "LAK against r²SCAN": {"on_each_atom's_sign": {"agree": 3, "disagree": 0}, "on_each_pair's_order": {"agree": 0, "disagree": 0, "too_close_to_tell": 3}, "mean_difference": -0.00667, "mean_absolute_difference_as_percent_of_the_mean_size": 2.0, "mean_absolute_difference_in_changes_between_atoms_as_percent_of_their_mean_size": null}, "PBEsol against r²SCAN": {"on_each_atom's_sign": {"agree": 3, "disagree": 0}, "on_each_pair's_order": {"agree": 0, "disagree": 0, "too_close_to_tell": 3}, "mean_difference": 0.0533, "mean_absolute_difference_as_percent_of_the_mean_size": 15.8, "mean_absolute_difference_in_changes_between_atoms_as_percent_of_their_mean_size": null}}, "median minutes for one hole on 32 CPUs, with each functional starting from the last one's orbitals": {"PBEsol": 26.2, "r²SCAN": 15.4, "LAK": 17.6}, "run_times": ["single points of the ground state in VASP, in PBEsol, then r²SCAN, then LAK, 2 runs (276 atoms): 3,259 to 4,278 s each on 32 vCPUs (AMD EPYC, Intel Xeon).", "single points with a core hole in VASP, in PBEsol, then r²SCAN, then LAK, 14 runs (276 atoms): 2,110 to 7,673 s each on 32 vCPUs (AMD EPYC)."]}